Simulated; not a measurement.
{"formula": "CdSnAs2", "space_group": "I-42d", "property": "vacancy", "of": {"defect": "Sn vacancy", "ends_as": "As on Sn's site beside a vacancy of As", "charge": 0}, "method": {"name": "r²SCAN+rVV10 supercell, relaxed in a fixed cell", "program": "dft", "known_error": "In 25 pure metals the vacancy's energy was 0.3 eV from the measured one on average and up to 1.1 eV off; no alloy or metallic compound was checked, and of magnetic compounds only two oxides, whose O vacancies were 0.3 and 0.9 eV too high."}, "notes": ["It is in a supercell of 48 atoms that repeats every 11.4 Å.", "Its cell was run without spin, so no moment was looked for.", "In the compound the chemical potential of Sn is at most its element's, and wherever it is lower, the vacancy costs less by as much.", "The values leave out spin–orbit coupling."], "caution": "The crystal's structure or ground state is in some doubt; see the notes after the results.", "structure": {"cell": {"a": 6.116, "c": 11.964}, "sites": [["Cd", "4a", 0, 0, 0], ["Sn", "4b", 0, 0, 0.5], ["As", "8d", 0.2541, 0.25, 0.125]], "relaxed_in": "r²SCAN+rVV10", "starting_structure": "a calculated one from the Materials Project"}, "values": {"formation_energy_with_its_atom_put_in_its_element_eV": 1.96, "the_same_with_no_atom_moved_eV": 4.53, "element_as": "grey Sn (space group Fd-3m)", "change_of_net_moment_muB": null}, "ground_state": {"method": "r²SCAN+rVV10", "program": "dft", "energy_above_hull_meV_per_atom": 0, "magnetic_order": "none"}, "notes_on_the_results": {"notes": ["Relaxing moves the nearest atoms: 4 As by 0.13 to 2.44 Å inwards. One As atom moves into the empty site and leaves its own, so the defect is an antisite beside a vacancy of As. The distances that shorten by 0.4 Å or more, to under 3.6 Å, are 3 As–As from 4.27 to 2.49 Å.", "A learned potential (PET-OMat) gave DFT its first guess. It also pushed the atoms around this vacancy to look for other minima, and found two low ones. One of those led DFT to the form that counts. Such a search can miss a still lower one. Also relaxed: the same site from another pushed guess, 0.02 eV higher (its largest move is As's 2.49 Å and its shortest new contact is As–As at 2.48 Å).", "The remaining notes are on the crystal's structure and ground state.", "The ground state's bands, in r²SCAN+rVV10, touch or overlap only slightly, and that functional can close a real gap."]}, "run_times": {"this_property": ["The learned potential PET-OMat, relaxations of a supercell with a vacancy (47 atoms, 1 defect position): 44 s on 16 vCPUs (AMD EPYC).", "r²SCAN+rVV10 relaxation in a fixed cell, 4 runs (12 k-points): from 75 s (48 atoms, 6 steps) to 4.0 min (47 atoms, 17 steps) on 16 vCPUs (AMD EPYC), summing to 8.2 min.", "r²SCAN+rVV10 single point, 4 runs: from 41 s (8 atoms, 720 k-points) to 4.4 min (47 atoms, 120 k-points) on 16 vCPUs (AMD EPYC), summing to 10 min.", "r²SCAN+rVV10 single point (8 atoms, 72 k-points): 24 s on 4 vCPUs (AMD EPYC).", "Together these used 5.1 vCPU-hours.", "Its runs, timed or not, include those on the perfect crystal, but not any shared ones behind its element's energy."]}}